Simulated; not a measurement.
{"formula": "HfSnS3", "space_group": "Pnma", "property": "dielectric response", "method": {"name": "r²SCAN perturbation theory for the field, and r²SCAN+rVV10 finite displacements for the vibrations, at 0 K", "program": "dft", "known_error": "In our tests against measurements, in r²SCAN, electronic permittivities over 5, in transition metals' compounds, were typically 16% too high (12 crystals), and static ones from 20 to 40 were 16% off (20, mostly measured at room temperature)."}, "notes": ["In our tests on crystals that have gaps under 1.5 eV and no Pb or Bi, the electronic permittivity was up to 40% off.", "The indices and the reflectance, at normal incidence, hold well below the gap and above the vibrations, and the polarisability is by Clausius and Mossotti's relation. A single permittivity is a mean over directions, and the single index and the reflectance follow from the mean electronic permittivity. The principal indices are listed lowest first, and the birefringence is their spread.", "Tensors have x along a and y in the plane of a and b, and a Born tensor is that of the atom at its site's listed position, with a row for each direction of the field. An element's sites are numbered in the structure's order.", "The listed frequencies are harmonic, at Γ and transverse, with each degenerate set given once. Stability away from Γ wasn't calculated.", "The values leave out spin–orbit coupling.", "The remaining notes are on the crystal's structure and ground state.", "The gap in r²SCAN+rVV10 is typically 20 to 30% too narrow, by our tests."], "caution": "Some of these results are doubtful; see the notes after them.", "values": {"static_permittivity": 20.6, "electronic_permittivity": 7.95, "ionic_permittivity": 12.7, "refractive_index": 2.82, "principal_refractive_indices": [2.719, 2.774, 2.958], "birefringence": 0.24, "reflectance_below_the_gap": 0.227, "electronic_polarisability_Å3_per_formula_unit": 19.7, "static_permittivity_tensor": [[15.2, 0, 0], [0, 27.3, 0], [0, 0, 19.4]], "electronic_permittivity_tensor": [[7.7, 0, 0], [0, 8.75, 0], [0, 0, 7.39]], "born_charges_e": [{"site": "Hf", "mean": 4.77, "tensor": [[4.65, 0, 1.19], [0, 6.55, 0], [1.33, 0, 3.11]]}, {"site": "Sn", "mean": 2.9, "tensor": [[2.6, 0, -0.39], [0, 2.94, 0], [-0.6, 0, 3.14]]}, {"site": "S1", "mean": -2.81, "tensor": [[-2.57, 0, -0.26], [0, -3.17, 0], [-0.63, 0, -2.68]]}, {"site": "S2", "mean": -2.6, "tensor": [[-2.4, 0, -0.42], [0, -3.69, 0], [0.44, 0, -1.72]]}, {"site": "S3", "mean": -2.25, "tensor": [[-2.27, 0, -0.75], [0, -2.62, 0], [-0.39, 0, -1.86]]}], "infrared_active_frequencies_cm-1": [32, 40, 53, 60, 65, 109, 114, 168, 190, 193, 227, 236, 240, 249, 275, 281, 286, 293, 296, 315, 333, 336], "permittivity_that_each_adds": [0.21, 0.13, 2.18, 0.37, 0.28, 0.08, 0.21, 5.66, 0.4, 0.76, 0.16, 0.28, 1.46, 0.1, 0.01, 0.24, 0.03, 0.02, 0.11, 0.0, 0.0, 0.0], "other_optical_frequencies_cm-1": [29, 45, 50, 52, 53, 56, 57, 65, 69, 69, 70, 85, 133, 134, 169, 200, 201, 205, 216, 227, 229, 230, 250, 257, 257, 258, 262, 263, 272, 288, 305, 306, 316, 334, 336], "highest_polar_longitudinal_frequency_cm-1": 337}, "structure": {"cell": {"a": 9.232, "b": 3.694, "c": 13.888}, "sites": [["Hf", "4c", 0.1604, 0.25, 0.0498], ["Sn", "4c", 0.0439, 0.25, 0.6712], ["S", "4c", 0.0142, 0.25, 0.8933], ["S", "4c", 0.1723, 0.25, 0.4942], ["S", "4c", 0.2691, 0.25, 0.2158]], "relaxed_in": "r²SCAN+rVV10", "starting_structure": "a measured one from the Crystallography Open Database"}, "ground_state": {"method": "r²SCAN+rVV10", "program": "dft", "energy_above_hull_meV_per_atom": 0, "magnetic_order": "none"}, "notes_on_the_results": {"notes": ["The least direct gap is only 1.26 eV in r²SCAN, whose gaps are usually too narrow, so the electronic permittivity and the figures that follow from it may be too large. In our tests r²SCAN's ε∞ was 7% above measurement in GaAs, but 29% in Cu₂O, whose band edge has d states.", "Of the 12.7 that the ions add to the mean permittivity, 5.66 comes from the vibration at 168 cm⁻¹ (kinetic energy 78% S and 16% Hf), 2.18 from that at 53 cm⁻¹ (59% Sn, 27% Hf and 14% S) and 1.46 from that at 240 cm⁻¹ (80% S and 11% Hf). The lowest vibration that adds 0.1 or more is at 32 cm⁻¹ (50% Hf, 29% Sn and 21% S), and adds 0.21. The polar vibrations' mean frequency, weighted by what each adds and taken over inverse squares, is 91 cm⁻¹.", "The lowest optical vibration's kinetic energy is 53% Hf, 26% Sn and 21% S, and the highest one's 99% S.", "The structure's symmetry forbids piezoelectricity."]}, "run_times": {"this_property": ["r²SCAN+rVV10 finite-difference Γ-point phonons with their ground state (20 atoms, 60 k-points): 4.0 min on 16 vCPUs (AMD EPYC).", "r²SCAN DFPT permittivity and Born charges with their ground state (20 atoms, 60 k-points, further k-points of its own for the field's response): 2.6 min on 16 vCPUs (AMD EPYC).", "Together these used 1.8 vCPU-hours."]}}